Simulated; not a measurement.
{"formula": "Sr3ScSn2O9", "space_group": "P-3m1", "property": "Mössbauer parameters", "of": {"nucleus": "119Sn"}, "method": {"name": "r²SCAN", "program": "dft", "known_error": "In our tests its isomer shifts missed 27 measured ones by 0.12 mm/s on average, and its splittings were typically a quarter off, and too large for tin(II)."}, "notes": ["The parameters are for atoms at rest. Velocities are for the γ ray of 23.87 keV. The splitting has the sign of eQVzz, for the excited level's tabulated quadrupole moment Q of −132 mb (Stone, IAEA, INDC(NDS)-0833, 2021).", "The hyperfine field rests on the calculated magnetic order, leaves out its orbital and dipolar parts, and isn't given as a value. At Sb in Pd₂MnSb it was 15% too large (Phys. Rev. C 13, OSTI 7362589).", "The isomer shift is against CaSnO₃ or SnO₂, from the density at the nucleus by a straight line that is fitted to the measured shifts of 27 sites. How well it ranks similar crystals hasn't been tested.", "Spin–orbit coupling is left out, which can move the gradients at and beside Sn. In our tests it moved some heavy elements' by next to nothing, and Bi's in Bi₂Se₃ by over half.", "The gradients are those of the magnetic state, whose order, uneven filling of the orbitals or slight distortion can give a site a gradient or an asymmetry that the structure's symmetry forbids.", "The remaining notes are on the crystal's structure and ground state.", "r²SCAN can give a metal moments that are too large, or that the real one lacks, and can choose the wrong order."], "caution": "The crystal's structure or ground state is in some doubt; see the notes after the results.", "values": {"sites": {"Sn": {"isomer_shift_mm_per_s": -0.01, "quadrupole_splitting_mm_per_s": -0.04, "Vzz_1e21_V_per_m2": 0.48, "asymmetry": 0, "Vzz_axis": "along c", "contact_hyperfine_field_T": null}}}, "structure": {"cell": {"a": 5.767, "c": 7.064}, "sites": [["Sr", "1a", 0, 0, 0], ["Sr", "2d", "1/3", "2/3", 0.3392], ["Sc", "1b", 0, 0, 0.5], ["Sn", "2d", "1/3", "2/3", 0.8332], ["O", "3e", 0.5, 0, 0], ["O", "6i", 0.1679, 0.8321, 0.6686]], "relaxed_in": "r²SCAN", "starting_structure": "a calculated one from the Alexandria database"}, "ground_state": {"method": "r²SCAN", "program": "dft", "energy_above_hull_meV_per_atom": 61, "magnetic_order": "ferromagnetic", "kind_of_order_is_decided_in_this_method": false}, "notes_on_the_results": {"notes": ["At Sn the calculation gives a contact hyperfine field of −6.1 T, counted as positive along the crystal's net spin moment.", "By Löwdin's projections, Sn's valence shell holds 0.73 s and 1.52 p electrons, of which the p orbital along the axis of Vzz holds 0.51 electrons, and the two across it 0.51 each on average. These counts move charge from anions to cations, so they compare only between sites with like neighbours, and to about 0.03 electron. In our tests an imbalance of under 0.2 electron followed the gradient poorly. In a few test crystals an s electron was worth about +3.6 mm/s of shift, and a p electron −0.4.", "The remaining notes are on the crystal's structure and ground state.", "The magnetic order is undecided, since the lowest states are too close to rank with confidence.", "The ground state's Fermi level lies about 0.3 eV below a gap of about 3.8 eV, with 1 hole between them for every 15 atoms. The crystal's carriers and moments are those of holes in its anions' p bands. A functional without exact exchange spreads such holes too far, and so can a hybrid on the same symmetric structure. A real crystal would probably trap them, on single anions or in bonds between two, and not be a magnetic metal."]}, "run_times": {"this_property": ["r²SCAN single point with electric field gradients, 2 runs (15 atoms, spin-polarised): 25 s (525 k-points) and 53 s (972 k-points) on 16 vCPUs (AMD EPYC).", "r²SCAN single point (15 atoms, 525 k-points, spin-polarised): 31 s on 16 vCPUs (AMD EPYC).", "Together these used 29 vCPU-minutes."]}}